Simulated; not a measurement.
{"formula": "ScMn2B4", "space_group": "Immm", "property": "magnetic ground state among collinear orders", "method": {"name": "r²SCAN", "program": "dft", "known_error": "On metals of V to Ni other than oxides and halides in our tests, it told rightly whether a magnet has a net moment or is an antiferromagnet in 82 of 96, made strong magnets' net moments 14% too large on average, and gave moments to 13 of 22 that have no magnetic order. Its competing phases and elements may have used any of our builds. Put on one zero, their energies agreed within 0.13 meV per atom in nine of ten, but about one magnetic run in fifty ended in another state."}, "notes": ["The moments are spins alone, and a site's is that within a sphere whose radius is about 0.4 of its atom's shortest bond.", "A label such as B2 counts that element's sites, in the structure's order.", "Plain r²SCAN's moments in the antiferromagnetic metals that we tested were about right where the measured ones are large, but 1 to 2 μB too high where those are about 2 μB or less. Plain r²SCAN also gives moments, small or large, to many metals that have no magnetic order."], "caution": "Some of these results are doubtful; see the notes after them.", "structure": {"cell": {"a": 3.037, "b": 3.257, "c": 12.985}, "sites": [["Sc", "2a", 0, 0, 0], ["Mn", "4j", 0.5, 0, 0.1882], ["B", "4i", 0, 0, 0.4272], ["B", "4j", 0.5, 0, 0.3555]], "relaxed_in": "r²SCAN", "starting_structure": "a calculated one from the Alexandria database"}, "values": {"magnetic_order": "antiferromagnetic", "kind_of_order_is_decided_in_this_method": true, "net_moment_μB_per_formula_unit": 0.0, "site_moments_μB": {"Mn": [2.54, -2.54], "B2": [0.1, -0.1]}, "list_of_orders": [{"order": "the ground state's order (spins opposed in none of the Mn–Mn pairs at 2.74 Å, none at 3.03 Å and all at 4.91 Å)", "energy_meV_per_magnetic_atom": -11.2}, {"order": "parallel spins", "energy_meV_per_magnetic_atom": 0}, {"order": "spins opposed in all of the Mn–Mn pairs at 2.74 Å, none at 3.03 Å and none at 4.91 Å", "energy_meV_per_magnetic_atom": 87}, {"order": "spins opposed in half of the Mn–Mn pairs at 2.74 Å, none at 3.03 Å and none at 4.91 Å", "energy_meV_per_magnetic_atom": 87}]}, "ground_state": {"method": "r²SCAN", "program": "dft", "energy_above_hull_meV_per_atom": 64}, "notes_on_the_results": {"notes": ["By their coarse meshes of k-points, the list's energies can be several meV off.", "Spins are parallel out to 4.45 Å, and opposed in all of the Mn–Mn pairs at 4.89 Å and in none at 5.10 Å. The spins form (001) layers 1.6 to 4.9 Å apart, two up and two down.", "This is the lowest state found from 16 collinear starts. The list's distances and energies, per Mn, are from rougher runs with fewer k-points, on the structure relaxed from parallel spins. With the two compared states relaxed and with the full k-points, this state lies 13.2 meV per Mn below parallel spins. The list leaves out further states, from +94 up."]}}